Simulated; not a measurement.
{"formula": "Ca5AlTi3NbSi5O25", "space_group": "P-1", "property": "band gap", "method": {"name": "HSE06, without phonons or spin–orbit coupling, but for the values that name the coupling", "program": "dft"}, "notes": ["Whether the gap is direct is left open, since the calculated cell is nearly 5 copies of a smaller one, whose bands it folds together."], "structure": {"cell": {"a": 5.425, "b": 7.036, "c": 24.909, "alpha": 84.68, "beta": 86.02, "gamma": 76.28}, "sites": [["Ca", "2i", 0.0628, 0.3836, 0.1342], ["Ca", "2i", 0.1384, 0.0099, 0.2671], ["Ca", "2i", 0.2551, 0.8077, 0.5321], ["Ca", "2i", 0.3426, 0.3905, 0.6662], ["Ca", "2i", 0.4629, 0.1888, 0.9346], ["Al", "2i", 0.1978, 0.9003, 0.3993], ["Ti", "1a", 0, 0, 0], ["Ti", "1c", 0, 0.5, 0], ["Ti", "2i", 0.3984, 0.8029, 0.7994], ["Ti", "2i", 0.4007, 0.3007, 0.8009], ["Nb", "2i", 0.2026, 0.3979, 0.4003], ["Si", "2i", 0.0455, 0.8864, 0.136], ["Si", "2i", 0.1529, 0.5145, 0.2627], ["Si", "2i", 0.2525, 0.277, 0.5381], ["Si", "2i", 0.35, 0.9217, 0.6634], ["Si", "2i", 0.4461, 0.6879, 0.9359], ["O", "2i", 0.0329, 0.1542, 0.5385], ["O", "2i", 0.0415, 0.9399, 0.8226], ["O", "2i", 0.0783, 0.0658, 0.6488], ["O", "2i", 0.098, 0.2366, 0.9859], ["O", "2i", 0.0953, 0.4173, 0.3233], ["O", "2i", 0.1004, 0.9853, 0.0758], ["O", "2i", 0.1014, 0.1583, 0.413], ["O", "2i", 0.118, 0.3357, 0.7511], ["O", "2i", 0.1615, 0.4608, 0.577], ["O", "2i", 0.167, 0.2448, 0.8634], ["O", "2i", 0.2344, 0.5558, 0.937], ["O", "2i", 0.2411, 0.3379, 0.2225], ["O", "2i", 0.2816, 0.4602, 0.0497], ["O", "2i", 0.295, 0.6411, 0.3869], ["O", "2i", 0.3007, 0.8217, 0.7241], ["O", "2i", 0.3007, 0.565, 0.8135], ["O", "2i", 0.3042, 0.377, 0.477], ["O", "2i", 0.3173, 0.7365, 0.15], ["O", "2i", 0.3583, 0.8623, 0.9772], ["O", "2i", 0.3665, 0.6437, 0.263], ["O", "2i", 0.43, 0.9547, 0.3382], ["O", "2i", 0.4392, 0.7401, 0.6232], ["O", "2i", 0.4751, 0.8657, 0.4479], ["O", "2i", 0.5013, 0.0377, 0.7864], ["O", "2i", 0.4992, 0.7857, 0.8755]], "relaxed_in": "r²SCAN", "starting_structure": "a calculated one from the Materials Project"}, "values": {"band_gap_eV": 4.66, "gap_type": null, "least_direct_gap_eV": null, "band_gap_with_spin_orbit_eV": 4.66}, "ground_state": {"method": "r²SCAN", "program": "dft", "energy_above_hull_meV_per_atom": 3, "band_gap_eV": 3.44, "magnetic_order": "none"}, "notes_on_the_results": {"notes": ["Spin–orbit coupling doesn't change the gap in r²SCAN on this structure, and so is taken not to change HSE06's."], "on_the_method": {"known_error": "In our tests on 35 oxides of early transition metals to which it gave over 4 eV, HSE06's gap was always wider than the measured one, mostly an edge of absorption, by 1.0 eV on average."}}, "run_times": {"this_property": ["HSE06 single point with band energies (80 atoms, 9 k-points, bands at 9 k-points): 75 s on 32 vCPUs (AMD EPYC).", "r²SCAN+SOC single point with band energies (80 atoms, 18 k-points, with a search for the band edges over many further k-points): 2.4 min on 16 vCPUs (Intel Xeon).", "Together these used 78 vCPU-minutes.", "Of these, the runs added for a study of the band edges with spin–orbit coupling (methods run: r²SCAN+SOC) used 38 vCPU-minutes.", "A calculation may also rest on runs that weren't added for it."]}}